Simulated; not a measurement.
{"formula": "Mg2Ir2Zn", "space_group": "P4/mbm", "property": "electric field gradients and quadrupole couplings", "method": {"name": "r²SCAN", "program": "dft", "known_error": "These runs use the DFT code's usual PAW data, as the ground state did."}, "notes": ["The gradients are for atoms at rest. Vzz is the tensor's principal value of largest size. A coupling is the size of eQVzz/h, for the isotope's tabulated quadrupole moment Q (Stone, IAEA, INDC(NDS)-0833, 2021).", "Spin–orbit coupling is left out, which can move the gradients at and beside Ir. In our tests it moved some heavy elements' by next to nothing, and Bi's in Bi₂Se₃ by over half.", "The gradients are those of the magnetic state, whose order, uneven filling of the orbitals or slight distortion can give a site a gradient or an asymmetry that the structure's symmetry forbids. Where it makes a site's atoms differ, the largest is given. An NQR line leaves out the hyperfine field of that order, which would split it."], "caution": "Some of these results are doubtful; see the notes after them.", "structure": {"cell": {"a": 6.391, "c": 4.05}, "sites": [["Mg", "4g", 0.1662, 0.6662, 0], ["Ir", "4h", 0.3624, 0.8624, 0.5], ["Zn", "2b", 0, 0, 0.5]], "relaxed_in": "r²SCAN", "starting_structure": "a calculated one from the Alexandria database"}, "values": {"sites": {"Mg": {"Vzz_1e21_V_per_m2": 2.45, "asymmetry": 0.65, "isotope": "25Mg", "quadrupole_coupling_size_MHz": 11.8, "highest_NQR_line_MHz": 3.3}, "Ir": {"Vzz_1e21_V_per_m2": -9.65, "asymmetry": 0.37, "Vzz_axis": "at right angles to c", "isotope": "191Ir", "quadrupole_coupling_size_MHz": 190, "highest_NQR_line_MHz": 97.4}, "Zn": {"Vzz_1e21_V_per_m2": 12.7, "asymmetry": 0.0, "isotope": "67Zn", "quadrupole_coupling_size_MHz": 37.3, "highest_NQR_line_MHz": 11.2}}}, "ground_state": {"method": "r²SCAN", "program": "dft", "energy_above_hull_meV_per_atom": 56, "magnetic_order": "ferromagnetic", "kind_of_order_is_decided_in_this_method": false}, "notes_on_the_results": {"notes": ["By Löwdin's projections in the DFT code, Ir's d orbitals hold 8.56 electrons, and dxy + dx²−y² − (dxz + dyz)/2 − dz² is +0.02, with z along the axis of Vzz. These counts move charge from anions to cations, so they compare only between sites with like neighbours, and to about 0.03 electron. A positive imbalance makes Vzz more positive, but uneven p orbitals, which aren't counted, often outweigh it.", "The gradient at Ir is less sure than the known error says.", "At Mg and Zn, a coarser mesh of k-points may change the gradient by up to a quarter, or by 0.04 × 10²¹ V/m² where it is small.", "The remaining notes are on the crystal's structure and ground state.", "The magnetic order is undecided, since the lowest states are too close to rank with confidence. DFT often gives a metal weak moments that the real one lacks, so this one's may not be real."]}, "run_times": {"this_property": ["r²SCAN single point with electric field gradients (10 atoms, 2,268 k-points, spin-polarised): 59 s on 16 vCPUs (Intel Xeon).", "r²SCAN single point with electric field gradients on a coarser k-mesh as a check (10 atoms, 1,078 k-points, spin-polarised): 2.5 min on 4 vCPUs (Intel Xeon).", "r²SCAN single point (10 atoms, 512 k-points, spin-polarised): 74 s on 4 vCPUs (AMD EPYC).", "Together these used 31 vCPU-minutes."]}}